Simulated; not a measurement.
{"formula": "SrCu2GaAl", "space_group": "P4/nmm", "property": "optical response and colour of a metal", "method": {"name": "r²SCAN", "program": "dft", "known_error": "In our tests on 21 metals, its reflectance near 633 nm missed the measured one by 4 percentage points in the median, but by 19 to 28 in copper, TiN and AuAl₂, and in an earlier test by 38 in VN."}, "notes": ["The spectrum is that of independent particles, without local fields or spin–orbit coupling. The free electrons' damping isn't calculated, but taken as 0.1 eV. The transitions between bands are smeared by 0.1 eV, and their lifetimes, which would smooth peaks and dips, are left out.", "A reflectance is a flat surface's at normal incidence, and the colour is that of its mirror reflection in daylight. They and ε are means over polarisations. The film is free-standing and has that mean ε, and the sunlight is AM1.5G. The sphere is far smaller than the wavelength, and a value for a range is a mean over photon energy.", "r²SCAN puts the filled d bands of Cu too high, so any transitions from them begin too low, in a true metal by some tenths of an eV.", "The lowest plasmon is taken as the first energy at which ε₁ rises through zero with an ε₂ under 2, or under 5 if that zero is sharp. The strongest peak of energy loss can lie far higher. Over 8 eV ε₁ often grazes zero, so the plasmon can be many eV wide, and another zero could have counted. Its energy hasn't been tested against measurement."], "values": {"unscreened_plasma_energy_of_free_electrons_eV": 5.6, "least_unscreened_plasma_energy_over_polarisations_eV": 4.49, "polarisation_of_plasmon_and_onset": "across c", "lowest_plasmon_eV": 12.45, "interband_onset_eV": null, "reflectance_percent": {"450 nm": 67, "550 nm": 72, "633 nm": 76, "650 nm": 77}, "permittivity_at_633_nm": {"ε1": -15, "ε2": 12}, "interband_ε2": {"0.5 eV": 74, "0.75 eV": 51, "1 eV": 31, "1.25 eV": 27, "1.5 eV": 23, "2 eV": 11, "3 eV": 4.1, "5 eV": 5.6}, "plasmonic_quality_−ε1/ε2_at_633_nm": 1.3, "colour_CIELAB": {"L*": 88, "a*": -1, "b*": 5, "C*": 5}, "sunlight_absorbed_by_an_opaque_piece_percent": 26, "daylight_through_a_10_nm_film_percent": 34, "width_of_hyperbolic_range_eV": 0.0, "absorption_of_a_small_sphere_in_water_um2_per_um3": {"400 to 700 nm": 30, "700 to 1350 nm": 3.6}, "mean_interband_ε2_from_800_to_2500_nm": 37}, "structure": {"origin_choice": 2, "cell": {"a": 4.324, "c": 10.193}, "sites": [["Sr", "2c", 0.25, 0.25, 0.2515], ["Cu", "2a", 0.75, 0.25, 0], ["Cu", "2c", 0.25, 0.25, 0.6295], ["Ga", "2b", 0.75, 0.25, 0.5], ["Al", "2c", 0.25, 0.25, 0.8846]], "relaxed_in": "r²SCAN", "starting_structure": "a calculated one from the Open Quantum Materials Database"}, "ground_state": {"method": "r²SCAN", "program": "dft", "energy_above_hull_meV_per_atom": 118, "magnetic_order": "none"}, "notes_on_the_results": {"notes": ["The free electrons' plasma energy is 5.60 eV (6.1 across c and 4.5 along c). The plasmon is given for light polarised across c, where the crystal conducts best. With the transitions between bands, the lowest plasmon lies at 12.45 eV, where that polarisation's ε₁ rises through zero and ε₂, with the free electrons' part, is 0.62.", "Up to 8 eV, the mean ε₂ of the transitions between bands has a local peak of 7.5 at 4.6 eV. For light polarised across c, the ε₂ of the transitions between bands is already over 1 at 0.3 eV, the lowest energy that is looked at, so no onset is given. A clear window, in which it stays under 1 just above the plasmon, is looked for only where the plasmon lies under 5 eV.", "Between 0.5 and 5 eV, a small sphere of it in water absorbs with its most prominent peak at 3.39 eV, where its cross-section for each volume is 69 μm² per μm³ and ε is −3.1 + 4.3i for the polarisation that absorbs most. By 5 eV that cross-section has risen further, to 96. The sphere's plasmon needs ε₁ near −3.5 and a small ε₂.", "From 3.24 eV to 4.54 eV, ε₁ is negative for one polarisation and positive for another. But to count as hyperbolic it has to be larger in size than ε₂ in both, and no such range is 0.05 eV wide. Within that stretch it comes nearest at 3.49 eV, where ε is −2.2 + 4.2i across c and 1.9 + 3.5i along c."]}, "run_times": {"this_property": ["r²SCAN single point with independent-particle optics (10 atoms, 294 k-points, 147-point k-mesh for the optics, 134 bands, k·p interpolation between the k-points): 1.9 min on 4 vCPUs (Intel Xeon)."]}}